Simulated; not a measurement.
{"material": "CuZn(110) on Hf-ended SrHfO₃(010) (orthorhombic perovskite structure)", "family": "metal films on oxides and halides", "design": {"metal": "CuZn(110)", "substrate": "SrHfO3(010):Hf"}, "interface": "CuZn(110) on Hf-ended SrHfO₃(010) (orthorhombic perovskite structure)", "metal_structure": "caesium chloride", "model": "A clean film on a clean face, at 0 K. It is strained to a common cell with at least six of its atoms to a layer, and never to a smaller one or a multiple of that, even where the two lattices match, so it usually meets the face at many different sites. The work of adhesion is the work to part them, or twice the metal's surface energy if that is less. The contact angle follows from it by the Young–Dupré equation.", "method": "r²SCAN+rVV10 with PAW at 450 eV, in the DFT code. The learned potential PET-MAD searched for the face's reconstruction and the film's placing, and DFT relaxed the lowest that it found, with the ceramic's lower half held and the film's outer layers rigid. There is no dipole correction. Each material's crystal and surface energy, and an insulator's band edges, were calculated once beforehand, and aren't among this design's timed runs.", "check_against_measurements": {"summary": "The work of adhesion was compared with published wetting, mostly read at second hand (Harding 1970, Ogino 1973, Li 1992, Gladkikh 2015, and others). Nearly all is of liquid drops, whose works were divided by 0.78, the median ratio of the liquids' measured tensions to the calculated surface energies. On 46 pairs, changes were 0.73 J/m² off, against 0.84 for predicting none, but changes of substrate alone were no better than predicting none, and Fe, Co and Ni on silica came out about 1 J/m² too low. So the least change is supported only for a change of metal. A single contact angle, fitted to all pairs, does better, at 0.60. Pairs that reacted in the laboratory were left out, though some are allowed here, such as Ti on MgO. The angle was not scored, and the height and the barrier are unchecked. Three pairs that were found later, on Y₂O₃ and BaTiO₃, were missed by 0.4 to 0.6 J/m², and leave those figures nearly as they are. Only 16 of the listed crystals were compared, so the rest are unchecked, as are films of Sb, Bi and compounds.", "properties": {"work of adhesion": {"bar": "missed, with an error in a change of 0.73 J/m² where at most 0.45 was allowed, and 73% of signs right where 80% were needed", "least_change_taken_as_resolved": "0.8 J/m²"}}, "failed": {"a work of adhesion's change between two substrates": "an error in a change of 0.68 J/m², against a bar of 0.45 and 0.60 for predicting no change"}}, "warnings": ["This face's ending names its highest atoms, or an ionic crystal's highest cation, which needn't make up its whole outer plane.", "The film is perfectly ordered, and none of its elements is let gather at a face. Its contact angle is only formal."], "work_of_adhesion_J_per_m2": 1.0, "work_to_part_J_per_m2": 1.0, "work_to_part_before_sides_relax_J_per_m2": 1.36, "work_to_part_by_PET_MAD_J_per_m2": 0.62, "given_back_as_sides_relax_J_per_m2": {"film": 0.1, "ceramic": 0.26}, "contact_angle_degrees": 112, "metal_surface_energy_J_per_m2": 1.61, "ceramic_surface_energy_mean_of_both_faces_J_per_m2": 1.52, "first_layer_above_highest_ceramic_atom_angstrom": 2.26, "first_layer_to_nearest_ceramic_atom": {"Cu–Sr": {"least_angstrom": 4.82, "mean_angstrom": 5.07, "film_atoms": 8, "film_atoms_near_the_least": 6, "near_means_within_angstrom": 0.35}, "Cu–O": {"least_angstrom": 3.1, "mean_angstrom": 3.31, "film_atoms": 8, "film_atoms_near_the_least": 6, "near_means_within_angstrom": 0.35}, "Cu–Hf": {"least_angstrom": 2.91, "mean_angstrom": 3.28, "film_atoms": 8, "film_atoms_near_the_least": 6, "near_means_within_angstrom": 0.35}, "Zn–Sr": {"least_angstrom": 4.6, "mean_angstrom": 4.75, "film_atoms": 8, "film_atoms_near_the_least": 8, "near_means_within_angstrom": 0.35}, "Zn–O": {"least_angstrom": 2.05, "mean_angstrom": 2.57, "film_atoms": 8, "film_atoms_near_the_least": 4, "near_means_within_angstrom": 0.35}, "Zn–Hf": {"least_angstrom": 3.02, "mean_angstrom": 3.11, "film_atoms": 8, "film_atoms_near_the_least": 8, "near_means_within_angstrom": 0.35}}, "in_the_top_angstrom_of_a_cell_of_the_bare_face": "4 O and 2 Hf", "area_angstrom2": 99.8, "film_principal_strains": [0.0499, -0.0054], "angle_as_laid_between_film_shortest_in_plane_bond_and_face_shortest_repeat_degrees": 33.8, "k_mesh": [5, 2, 1], "electron_barrier_with_HSE06_edges_eV": 2.58, "ceramic_HSE06_gap_on_its_mesh_eV": 5.88, "barrier_range_over_the_middle_atoms_eV": 0.54, "barrier_definition": "The bulk's HSE06 conduction edge, lined up on the electrostatic potential at the slab's middle atoms, less the slab's r²SCAN+rVV10 Fermi level. The range is the span of those atoms' line-ups. That span is between single sites of a thin, relaxed slab, and isn't the mean's error. In 173 test designs the innermost atoms alone moved the mean by at most about 0.25 eV.", "bulk_HSE06_and_r2SCAN_edges_seconds_on_16_CPUs": 79, "crystals": ["SrHfO₃ is indexed in Pnma, with a = 5.781 Å, b = 8.139 Å, c = 5.754 Å, as DFT relaxed it. It started from the Materials Project's entry mp-3378, which PET-MAD relaxed first.", "CuZn is indexed in Pm-3m, with a = 2.906 Å, as DFT relaxed it. It started from the Crystallography Open Database's entry 9008814, which PET-MAD relaxed first."], "structure_relaxed_by_PET_MAD": {"cell_angstrom": [[0.0, 5.781, 0.0], [-17.261, 0.0, 0.0], [0.0, 0.0, 25.952]], "elements": ["Sr", "Sr", "Sr", "Sr", "Sr", "Sr", "O", "O", "O", "O", "O", "O", "O", "O", "O", "O", "O", "O", "Hf", "Hf", "Hf", "Hf", "Hf", "Hf", "O", "O", "O", "O", "O", "O", "Sr", "Sr", "Sr", "Sr", "Sr", "Sr", "O", "O", "O", "O", "O", "O", "O", "O", "O", "O", "O", "O", "Hf", "Hf", "Hf", "Hf", "Hf", "Hf", "O", "O", "O", "O", "O", "O", "Zn", "Zn", "Zn", "Zn", "Zn", "Zn", "Zn", "Zn", "Cu", "Cu", "Cu", "Cu", "Cu", "Cu", "Cu", "Cu", "Zn", "Zn", "Zn", "Zn", "Zn", "Zn", "Zn", "Zn", "Cu", "Cu", "Cu", "Cu", "Cu", "Cu", "Cu", "Cu", "Zn", "Zn", "Zn", "Zn", "Zn", "Zn", "Zn", "Zn", "Cu", "Cu", "Cu", "Cu", "Cu", "Cu", "Cu", "Cu", "Zn", "Zn", "Zn", "Zn", "Zn", "Zn", "Zn", "Zn", "Cu", "Cu", "Cu", "Cu", "Cu", "Cu", "Cu", "Cu"], "positions_angstrom": [[-11.607, 5.559, 5.641], [-5.853, 5.559, 5.641], [-0.099, 5.559, 5.641], [-8.531, 2.668, 5.642], [-2.777, 2.668, 5.642], [-14.285, 2.668, 5.642], [-6.136, 3.041, 5.5], [-0.382, 3.041, 5.5], [-11.89, 3.041, 5.5], [-8.248, 0.15, 5.5], [-2.494, 0.15, 5.5], [-14.002, 0.15, 5.5], [-9.842, 4.096, 7.228], [-4.088, 4.096, 7.228], [-15.596, 4.096, 7.228], [-10.296, 1.206, 7.228], [-4.542, 1.206, 7.228], [-16.049, 1.206, 7.228], [-8.638, 5.756, 7.483], [-2.884, 5.756, 7.483], [-14.391, 5.756, 7.483], [-11.5, 2.865, 7.483], [-5.747, 2.865, 7.483], [-17.254, 2.865, 7.483], [-7.004, 4.524, 7.822], [-1.251, 4.524, 7.822], [-12.758, 4.524, 7.822], [-7.38, 1.633, 7.822], [-1.626, 1.633, 7.822], [-13.134, 1.633, 7.822], [-8.521, 2.996, 9.629], [-2.875, 2.957, 9.703], [-14.39, 2.995, 9.606], [-5.748, 0.067, 9.702], [-0.106, 0.104, 9.634], [-11.502, 0.101, 9.603], [-9.04, 5.719, 9.637], [-3.17, 5.764, 9.554], [-14.87, 5.73, 9.57], [-11.018, 2.845, 9.571], [-5.456, 2.867, 9.553], [-16.855, 2.831, 9.639], [-7.263, 1.492, 11.274], [-1.438, 1.492, 11.307], [-12.994, 1.509, 11.092], [-7.191, 4.382, 11.3], [-1.367, 4.383, 11.28], [-12.892, 4.4, 11.096], [-11.551, 2.918, 11.491], [-5.729, 2.914, 11.54], [-17.254, 2.918, 11.622], [-8.635, 0.026, 11.616], [-2.903, 0.023, 11.543], [-14.34, 0.028, 11.493], [-10.229, 1.372, 11.946], [-4.352, 1.425, 11.594], [-15.777, 1.421, 11.984], [-10.111, 4.309, 11.991], [-4.279, 4.315, 11.586], [-15.657, 4.26, 11.944], [-27.951, 7.108, 13.953], [-23.681, 7.136, 14.243], [-19.396, 7.226, 14.258], [-32.5, 7.25, 13.982], [-27.885, 10.133, 13.986], [-23.702, 10.117, 14.267], [-19.435, 10.026, 14.236], [-32.425, 9.997, 13.954], [-30.079, 8.625, 14.342], [-25.746, 8.585, 14.448], [-21.627, 8.622, 14.369], [-17.358, 8.672, 14.531], [-30.342, 5.757, 14.341], [-25.765, 5.773, 14.528], [-21.481, 5.743, 14.374], [-17.368, 5.679, 14.454], [-30.178, 7.184, 16.385], [-25.935, 7.205, 16.455], [-21.566, 7.184, 16.389], [-17.194, 7.161, 16.418], [-30.181, 10.077, 16.375], [-25.926, 10.051, 16.422], [-21.571, 10.072, 16.384], [-17.182, 10.093, 16.461], [-28.046, 8.626, 16.061], [-23.757, 8.623, 16.356], [-19.415, 8.633, 16.352], [-32.321, 8.626, 16.115], [-28.071, 5.737, 16.101], [-23.75, 5.742, 16.354], [-19.407, 5.732, 16.35], [-32.348, 5.738, 16.077], [-27.755, 7.184, 18.397], [-23.44, 7.184, 18.397], [-19.124, 7.184, 18.397], [-32.07, 7.184, 18.397], [-27.755, 10.074, 18.397], [-23.44, 10.074, 18.397], [-19.124, 10.074, 18.397], [-32.07, 10.074, 18.397], [-29.913, 8.629, 18.397], [-25.597, 8.629, 18.397], [-21.282, 8.629, 18.397], [-16.967, 8.629, 18.397], [-29.913, 5.738, 18.397], [-25.597, 5.738, 18.397], [-21.282, 5.738, 18.397], [-16.967, 5.738, 18.397], [-29.913, 7.184, 20.452], [-25.597, 7.184, 20.452], [-21.282, 7.184, 20.452], [-16.967, 7.184, 20.452], [-29.913, 10.074, 20.452], [-25.597, 10.074, 20.452], [-21.282, 10.074, 20.452], [-16.967, 10.074, 20.452], [-27.755, 8.629, 20.452], [-23.44, 8.629, 20.452], [-19.124, 8.629, 20.452], [-32.07, 8.629, 20.452], [-27.755, 5.738, 20.452], [-23.44, 5.738, 20.452], [-19.124, 5.738, 20.452], [-32.07, 5.738, 20.452]]}, "structure_relaxed_by_DFT": {"cell_angstrom": [[0.0, 5.781, 0.0], [-17.261, 0.0, 0.0], [0.0, 0.0, 25.952]], "elements": ["Sr", "Sr", "Sr", "Sr", "Sr", "Sr", "O", "O", "O", "O", "O", "O", "O", "O", "O", "O", "O", "O", "Hf", "Hf", "Hf", "Hf", "Hf", "Hf", "O", "O", "O", "O", "O", "O", "Sr", "Sr", "Sr", "Sr", "Sr", "Sr", "O", "O", "O", "O", "O", "O", "O", "O", "O", "O", "O", "O", "Hf", "Hf", "Hf", "Hf", "Hf", "Hf", "O", "O", "O", "O", "O", "O", "Zn", "Zn", "Zn", "Zn", "Zn", "Zn", "Zn", "Zn", "Cu", "Cu", "Cu", "Cu", "Cu", "Cu", "Cu", "Cu", "Zn", "Zn", "Zn", "Zn", "Zn", "Zn", "Zn", "Zn", "Cu", "Cu", "Cu", "Cu", "Cu", "Cu", "Cu", "Cu", "Zn", "Zn", "Zn", "Zn", "Zn", "Zn", "Zn", "Zn", "Cu", "Cu", "Cu", "Cu", "Cu", "Cu", "Cu", "Cu", "Zn", "Zn", "Zn", "Zn", "Zn", "Zn", "Zn", "Zn", "Cu", "Cu", "Cu", "Cu", "Cu", "Cu", "Cu", "Cu"], "positions_angstrom": [[-11.607, 5.559, 5.641], [-5.853, 5.559, 5.641], [-0.099, 5.559, 5.641], [-8.531, 2.668, 5.642], [-2.777, 2.668, 5.642], [-14.285, 2.668, 5.642], [-6.136, 3.041, 5.5], [-0.382, 3.041, 5.5], [-11.89, 3.041, 5.5], [-8.248, 0.15, 5.5], [-2.494, 0.15, 5.5], [-14.002, 0.15, 5.5], [-9.842, 4.096, 7.228], [-4.088, 4.096, 7.228], [-15.596, 4.096, 7.228], [-10.296, 1.206, 7.228], [-4.542, 1.206, 7.228], [-16.049, 1.206, 7.228], [-8.638, 5.756, 7.483], [-2.884, 5.756, 7.483], [-14.391, 5.756, 7.483], [-11.5, 2.865, 7.483], [-5.747, 2.865, 7.483], [-17.254, 2.865, 7.483], [-7.004, 4.524, 7.822], [-1.251, 4.524, 7.822], [-12.758, 4.524, 7.822], [-7.38, 1.633, 7.822], [-1.626, 1.633, 7.822], [-13.134, 1.633, 7.822], [-8.518, 3.002, 9.606], [-2.883, 2.961, 9.687], [-14.382, 3.001, 9.589], [-5.748, 0.071, 9.688], [-0.11, 0.11, 9.605], [-11.509, 0.11, 9.588], [-9.048, 5.728, 9.631], [-3.176, 5.767, 9.546], [-14.875, 5.742, 9.567], [-11.014, 2.851, 9.568], [-5.456, 2.877, 9.547], [-16.844, 2.838, 9.629], [-7.268, 1.5, 11.262], [-1.43, 1.495, 11.284], [-12.995, 1.517, 11.09], [-7.199, 4.386, 11.286], [-1.362, 4.39, 11.26], [-12.894, 4.408, 11.091], [-11.547, 2.925, 11.48], [-5.729, 2.922, 11.528], [-17.26, 2.923, 11.6], [-8.63, 0.033, 11.601], [-2.899, 0.031, 11.526], [-14.342, 0.035, 11.479], [-10.228, 1.379, 11.95], [-4.342, 1.442, 11.586], [-15.776, 1.429, 11.991], [-10.113, 4.318, 11.998], [-4.286, 4.332, 11.587], [-15.662, 4.269, 11.945], [-27.948, 7.119, 13.949], [-23.674, 7.138, 14.236], [-19.426, 7.225, 14.257], [-32.526, 7.24, 13.981], [-27.885, 10.132, 13.986], [-23.706, 10.116, 14.263], [-19.456, 10.028, 14.23], [-32.463, 10.008, 13.943], [-30.099, 8.629, 14.35], [-25.746, 8.579, 14.416], [-21.639, 8.628, 14.35], [-17.388, 8.67, 14.507], [-30.328, 5.74, 14.351], [-25.759, 5.781, 14.505], [-21.492, 5.736, 14.35], [-17.398, 5.692, 14.422], [-30.203, 7.182, 16.363], [-25.94, 7.205, 16.418], [-21.58, 7.182, 16.343], [-17.214, 7.163, 16.378], [-30.195, 10.074, 16.362], [-25.934, 10.052, 16.374], [-21.59, 10.073, 16.343], [-17.211, 10.094, 16.418], [-28.066, 8.621, 16.082], [-23.768, 8.62, 16.337], [-19.435, 8.634, 16.334], [-32.336, 8.637, 16.08], [-28.089, 5.746, 16.084], [-23.766, 5.744, 16.338], [-19.426, 5.729, 16.332], [-32.361, 5.729, 16.081], [-27.743, 7.183, 18.354], [-23.428, 7.183, 18.354], [-19.112, 7.183, 18.354], [-32.058, 7.183, 18.354], [-27.743, 10.074, 18.354], [-23.428, 10.074, 18.354], [-19.112, 10.074, 18.354], [-32.058, 10.074, 18.354], [-29.901, 8.629, 18.354], [-25.585, 8.629, 18.354], [-21.27, 8.629, 18.354], [-16.955, 8.629, 18.354], [-29.901, 5.738, 18.354], [-25.585, 5.738, 18.354], [-21.27, 5.738, 18.354], [-16.955, 5.738, 18.354], [-29.901, 7.183, 20.409], [-25.585, 7.183, 20.409], [-21.27, 7.183, 20.409], [-16.955, 7.183, 20.409], [-29.901, 10.074, 20.409], [-25.585, 10.074, 20.409], [-21.27, 10.074, 20.409], [-16.955, 10.074, 20.409], [-27.743, 8.629, 20.409], [-23.428, 8.629, 20.409], [-19.112, 8.629, 20.409], [-32.058, 8.629, 20.409], [-27.743, 5.738, 20.409], [-23.428, 5.738, 20.409], [-19.112, 5.738, 20.409], [-32.058, 5.738, 20.409]]}, "notes_on_the_results": {"warnings": ["The ceramic's top, from which the height is taken, is at its highest O, and 0.21 Å above the bare face's. Of the atoms in its outer 1 Å, 4 of 12 O have risen by 0.16 to 0.22 Å, 2 of 6 Hf have risen by 0.10 Å and 4 of 12 O have sunk by 0.19 to 0.23 Å. The rest have kept their heights within 0.1 Å."]}, "run_times": ["search of a film's placings with PET-MAD (124 atoms): 82 s on 16 vCPUs (AMD EPYC).", "r²SCAN+rVV10 relaxation of a slab, 5 runs (60 to 124 atoms): 58 to 544 s each on 16 vCPUs (AMD EPYC, Intel Xeon).", "r²SCAN+rVV10 levels of a slab (124 atoms): 194 s on 16 vCPUs (AMD EPYC)."]}